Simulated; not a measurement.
{"formula": "Mg3In11", "space_group": "Immm", "property": "electric field gradients and quadrupole couplings", "method": {"name": "r²SCAN", "program": "dft", "known_error": "In our tests on 74 crystals, 83 quadrupole couplings of various elements lay typically 10% from the measured ones, and within 25% four times in five, though small ones can be far off."}, "notes": ["The gradients are for atoms at rest. Vzz is the tensor's principal value of largest size. A coupling is the size of eQVzz/h, for the isotope's tabulated quadrupole moment Q (Stone, IAEA, INDC(NDS)-0833, 2021). A site's number counts its element's sites in the structure's order.", "Spin–orbit coupling is left out, which can move the gradients at and beside In. In our tests it moved some heavy elements' by next to nothing, and Bi's in Bi₂Se₃ by over half."], "caution": "Some of these results are doubtful; see the notes after them.", "values": {"sites": {"Mg1": {"Vzz_1e21_V_per_m2": 0.94, "asymmetry": 0.01, "isotope": "25Mg", "quadrupole_coupling_size_MHz": 4.54, "highest_NQR_line_MHz": 1.36}, "Mg2": {"Vzz_1e21_V_per_m2": -0.97, "asymmetry": 0.82, "isotope": "25Mg", "quadrupole_coupling_size_MHz": 4.68, "highest_NQR_line_MHz": 1.27}, "In1": {"Vzz_1e21_V_per_m2": -9.05, "asymmetry": 0.12, "Vzz_axis": "along a", "isotope": "115In", "quadrupole_coupling_size_MHz": 169, "highest_NQR_line_MHz": 28.1}, "In2": {"Vzz_1e21_V_per_m2": 4.48, "asymmetry": 0.03, "Vzz_axis": "along b", "isotope": "115In", "quadrupole_coupling_size_MHz": 83.6, "highest_NQR_line_MHz": 13.9}, "In3": {"Vzz_1e21_V_per_m2": -4.29, "asymmetry": 0.77, "Vzz_axis": "along a", "isotope": "115In", "quadrupole_coupling_size_MHz": 80.1, "highest_NQR_line_MHz": 12.7}, "In4": {"Vzz_1e21_V_per_m2": 5.0, "asymmetry": 0.05, "Vzz_axis": "at 29° to its shortest bond (to In)", "isotope": "115In", "quadrupole_coupling_size_MHz": 93.4, "highest_NQR_line_MHz": 15.6}}}, "structure": {"cell": {"a": 4.53, "b": 14.191, "c": 11.252}, "sites": [["Mg", "2a", 0, 0, 0], ["Mg", "4i", 0, 0, 0.2861], ["In", "2d", 0.5, 0, 0.5], ["In", "4h", 0, 0.145, 0.5], ["In", "8l", 0, 0.2591, 0.1464], ["In", "8l", 0, 0.3915, 0.3631]], "relaxed_in": "r²SCAN", "starting_structure": "a guess, made by putting other elements into another crystal's structure, and relaxing or resizing it with learned potentials"}, "ground_state": {"method": "r²SCAN", "program": "dft", "energy_above_hull_meV_per_atom": 64, "magnetic_order": "none"}, "notes_on_the_results": {"notes": ["At In2, a coarser mesh of k-points changes the gradient by 5%.", "At In3, a coarser mesh of k-points changes the gradient by 5%.", "At In4, a coarser mesh of k-points changes the gradient by 5%.", "By Löwdin's projections, In1's p orbital along the axis of Vzz holds 0.77 electrons, and the two across it 0.64 each on average; In2's p orbital along the axis of Vzz holds 0.64 electrons, and the two across it 0.73 each on average; In4's p orbital along the axis of Vzz holds 0.70 electrons, and the two across it 0.82 each on average. These counts move charge from anions to cations, so they compare only between sites with like neighbours, and to about 0.03 electron. In our tests an imbalance of under 0.2 electron followed the gradient poorly.", "At Mg1 and Mg2, a coarser mesh of k-points may change the gradient by up to a quarter, or by 0.04 × 10²¹ V/m² where it is small.", "Where the asymmetry is near 1, Vzz's sign and axis say little.", "The remaining notes are on the crystal's structure and ground state.", "The crystal's relaxation moved far from the starting structure."]}, "run_times": {"this_property": ["r²SCAN single point with electric field gradients, 2 runs (14 atoms): 13 s (288 k-points) and 23 s (576 k-points) on 16 vCPUs.", "r²SCAN single point (14 atoms, 288 k-points): 32 s on 16 vCPUs (AMD EPYC).", "Together these used 18 vCPU-minutes."]}}